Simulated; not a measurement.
{"formula": "Li3Ba2TaN4", "space_group": "C2/c", "property": "Seebeck coefficient against doping and temperature", "of": {"carriers": "holes"}, "method": {"name": "Boltzmann equation at a constant relaxation time, on HSE06's bands with spin–orbit coupling, as our own script fitted them to its levels and r²SCAN's", "program": "The DFT code and BoltzTraP2 26.3.1", "known_error": "In our only tests with gaps over 1 eV in r²SCAN, on three oxides and TiCoSb, whose gaps reach 2.2 eV, it fell short of all 14 measured coefficients, typically by a third. Our checks add no k-points between the lines that a note describes, so a value can occasionally be off by several times what they show, above all where many bands cross near an edge, as in a supercell."}, "notes": ["Each mass is that of one parabolic band with as many holes and the same conductivity or Seebeck coefficient.", "The values without an axis are for grains of all orientations side by side. In so low a symmetry the axes are the conductivity's principal ones, which are found anew at each doping and temperature.", "While one sign of carrier conducts, the coefficient depends on how the relaxation time changes with energy, and not on its length. The second set of values has scattering in proportion to the density of states, which in doped crystals missed measurements by more, nearly always falling short, and sometimes had the wrong sign.", "The highest power factor is sought among the dopings of 10¹⁷ to 10²¹ per cm³ that give the coefficient the carriers' own sign, and leave the Fermi level within 0.5 eV of the gap.", "Doping only moves the Fermi level in the static crystal's bands, which is crude at 10²¹ per cm³. Phonon drag and polarons are left out, and whether the crystal can be so doped or so heated isn't calculated.", "The remaining notes are on the crystal's structure and ground state.", "The gap in r²SCAN is typically 20 to 30% too narrow, by our tests."], "structure": {"cell": {"a": 11.253, "b": 5.655, "c": 11.063, "beta": 118.79}, "sites": [["Li", "4e", 0, 0.1142, 0.25], ["Li", "8f", 0.1788, 0.2103, 0.5451], ["Ba", "8f", 0.1514, 0.2794, 0.1107], ["Ta", "4e", 0, 0.6345, 0.25], ["N", "8f", 0.078, 0.1631, 0.6629], ["N", "8f", 0.1373, 0.4276, 0.387]], "relaxed_in": "r²SCAN", "starting_structure": "a calculated one from the Materials Project"}, "values": {"net_doping_per_cm3": [1e+18, 1e+19, 1e+20, 1e+21], "seebeck_coefficient_microvolt_per_K": {"300 K": [732, 533, 336, 144], "600 K": [791, 592, 394, 196], "900 K": [821, 622, 424, 225]}, "seebeck_coefficient_with_scattering_by_density_of_states_microvolt_per_K": {"300 K": [688, 490, 292, null], "600 K": [763, 564, 366, 174], "900 K": [806, 608, 410, 215]}, "seebeck_coefficient_by_axis_microvolt_per_K": {"best conducting": {"300 K": [null, null, null, 151], "600 K": [790, 591, 393, 192], "900 K": [812, 613, 415, 214]}, "second": {"300 K": [null, null, null, 144], "600 K": [803, 604, 406, 212], "900 K": [840, 641, 443, 246]}, "third": {"300 K": [null, null, null, null], "600 K": [null, null, null, null], "900 K": [null, null, null, null]}}, "conductivity_over_relaxation_time_1e18_per_ohm_m_s": {"300 K": [null, null, null, null], "600 K": [null, null, null, null], "900 K": [null, null, null, null]}, "conductivity_over_relaxation_time_by_axis_1e18_per_ohm_m_s": {"best conducting": {"300 K": [null, null, null, 22], "600 K": [0.018, 0.18, 1.8, 17], "900 K": [0.014, 0.14, 1.4, 13]}, "second": {"300 K": [null, null, null, 5.6], "600 K": [0.0048, 0.048, 0.48, 4.5], "900 K": [0.0041, 0.041, 0.41, 4.0]}, "third": {"300 K": [null, null, null, null], "600 K": [null, null, null, null], "900 K": [null, null, null, null]}}, "fermi_level_below_the_valence_band_top_eV": {"300 K": [-0.16, -0.1, -0.04, 0.04], "600 K": [-0.37, -0.25, -0.13, 0.0], "900 K": [-0.6, -0.42, -0.24, -0.06]}, "conductivity_mass_in_electron_masses": {"300 K": [null, null, null, null], "600 K": [null, null, null, null], "900 K": [null, null, null, null]}, "seebeck_mass_in_electron_masses": {"300 K": [6.3, 6.3, 6.3, 5.8], "600 K": [5.0, 5.0, 5.0, 4.6], "900 K": [4.2, 4.2, 4.2, 4.0]}, "highest_power_factor_over_relaxation_time_1e10_W_per_m_K2_s": {"300 K": null, "600 K": null, "900 K": null}, "doping_at_that_power_factor_per_cm3": {"300 K": null, "600 K": null, "900 K": null}, "seebeck_coefficient_at_that_power_factor_microvolt_per_K": {"300 K": null, "600 K": null, "900 K": null}, "gap_of_these_bands_eV": 3.42}, "ground_state": {"method": "r²SCAN", "program": "dft", "energy_above_hull_meV_per_atom": 0, "magnetic_order": "none"}, "notes_on_the_results": {"notes": ["The bands are r²SCAN's, corrected by a fit to HSE06's own levels at 36 k-points. Near the edges the fit misses a point that is left out of it by about 6 meV, on average.", "The bands have a gap of 3.42 eV.", "Within 0.3 eV of their top, the valence bands have maxima at the zone-boundary point k = (0.5, 0.5, −0.5) (2 valleys), at the zone-boundary point k = (0.5, 0.5, −0.5) (2 valleys, 0.04 eV lower), at a point near k = (0.33, 0, −0.14) (2 valleys, 0.20 eV lower), at a point near k = (0.11, 0.61, 0.1) (2 valleys, 0.23 eV lower) and further off at other points. Here k is in the reciprocal axes of the conventional cell. Valleys with a barrier of under 15 meV between them count as one. Where two bands cross, the interpolation can make the crossing look like a valley.", "The sums count the calculated bands' states within 1.2 eV of the band edges, with BoltzTraP2's limit on the Fermi function's argument (fd._FD_XMAX) set to 60. For the second set, our script finds the mean squared velocity at each energy in bins of 0.005 meV, on up to eight randomly shifted k-meshes.", "BoltzTraP2 interpolated the bands from 3,309 k-points that symmetry leaves distinct, and misses further points near the edges by about 1 meV. The crystal's lattice planes lie up to 9.7 Å apart, so each k-point near a band edge was put on a line of 16 across the zone, at right angles to those planes. As a check, the sums were repeated with lines of half as many, and with a Fourier series that is smoother from one line to the next, each time with other random shifts. That changes the given tables of Seebeck coefficients and conductivities by 5% or less, with a coefficient's size taken as at least 86 μV/K and at most 500. Any that it changes by over 5%, or doesn't give, is null, as is an axis's coefficient wherever its conductivity is. So is any mass or power factor that rests on one, or itself changes by over 10%, or whose best doping isn't settled."]}, "run_times": {"this_property": ["r²SCAN+SOC single point with band energies, 8 runs (20 atoms, 30 k-points): from 9 s (bands at 13 k-points) to 2.9 min (bands at 87 k-points) on 16 vCPUs, summing to 7.1 min.", "Gaussian-process model of a hybrid's correction to the bands, 3 runs: 2 to 3 s each on 4 vCPUs (AMD EPYC), summing to 7 s.", "HSE06+SOC single point with band energies, 2 runs (20 atoms, 15 k-points, light settings): 71 s (bands at 12 k-points) and 4.0 min (bands at 18 k-points) on 16 vCPUs.", "r²SCAN+SOC single point with band energies, 27 runs (20 atoms, 30 k-points): from 44 s (bands at 109 k-points) to 3.0 min (bands at 108 k-points) on 16 vCPUs (Intel Xeon), summing to 51 min.", "BoltzTraP2, band interpolation and Boltzmann transport, 3 runs (20 atoms, 15 bands): from 26 s (1,665 irreducible k-points) to 66 s (3,309 irreducible k-points) on 4 vCPUs, summing to 2.5 min.", "BoltzTraP2, band interpolation and search for valleys (20 atoms, 15 bands, 379 irreducible k-points): 3 s on 4 vCPUs (Intel Xeon).", "Together these used 17 vCPU-hours."]}}